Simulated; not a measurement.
{"formula": "KCeSe2", "space_group": "R-3m", "property": "refractive index and optical absorption", "method": {"name": "r²SCAN+rVV10 by independent particles, moved to HSE06's gap, without excitons, local fields, phonons or spin–orbit coupling", "program": "dft", "known_error": "We have no test on magnets, and in our tests on 54 other crystals with direct gaps over 1.2 eV, it missed the refractive index measured below the gap by 3% on average."}, "notes": ["Spin–orbit coupling, which is left out, splits a partly filled f shell, and may change the gap and this spectrum markedly.", "The onsets share the error of HSE06's gap. We have no test on such magnets, and in our tests on 44 magnetic insulators of 3d metals HSE06 missed the measured gap by 0.7 eV on average.", "Coordinates of k are in the reciprocal axes of the conventional cell.", "The remaining notes are on the crystal's structure and ground state.", "r²SCAN leaves the 4f electron of trivalent Ce at the Fermi level, which can make an insulator a metal. A partly filled 4f shell has several states in r²SCAN, and a calculation can end in one that is up to 0.1 eV per atom above the lowest.", "r²SCAN+rVV10 can choose the wrong magnetic order, or give one to a crystal that really has none."], "caution": "Some of these results are doubtful; see the notes after them.", "structure": {"cell": {"a": 4.367, "c": 22.611}, "sites": [["K", "3a", 0, 0, 0], ["Ce", "3b", 0, 0, 0.5], ["Se", "6c", 0, 0, 0.2379]], "relaxed_in": "r²SCAN+rVV10", "starting_structure": "a calculated one from the Alexandria database"}, "values": {"refractive_index_at_long_wavelengths": 2.07, "electronic_permittivity": 4.27, "refractive_index_at_589_nm": 2.13, "refractive_index_at_589_nm_by_polarisation": {"across c": 2.18, "along c": 2.05}, "birefringence_at_long_wavelengths": 0.109, "birefringence_at_589_nm": 0.129, "abbe_number": 21, "onset_of_direct_absorption_at_1_per_μm_eV": 3.14, "onset_above_band_gap_eV": 0.2, "onset_of_direct_absorption_at_10_per_μm_eV": 5.15, "direct_absorption_at_589_nm_per_μm": 0, "efficiency_of_an_ideal_solar_cell_0.5_μm_thick_by_direct_absorption_percent": 2.3}, "ground_state": {"method": "r²SCAN+rVV10", "program": "dft", "energy_above_hull_meV_per_atom": 0, "magnetic_order": "ferromagnetic", "kind_of_order_is_decided_in_this_method": false}, "notes_on_the_results": {"notes": ["Every transition is moved up by 2.20 eV, which makes the least direct gap 3.14 eV, as in HSE06. The band gap in HSE06 is 2.94 eV, and without a phonon or the flip of a spin nothing is absorbed between the two.", "The transition across r²SCAN+rVV10's least direct gap, at a point near k = (0.23, 0.39, 1), is weak: its Kane energy 2|p|²/m is 0.01 eV, as a mean over polarisations (0.01 across c and 0.00 along c). That is summed over the 2 transitions within about 0.03 eV of the lowest. No transition at that point up to 3.0 eV higher has a mean Kane energy of 1 eV.", "The polarisations' onsets lie close together: their spread, from where one reaches 1 per μm to where all do, is 0.03 eV.", "Up to 10 eV, the mean ε₂, smoothed by 0.1 eV, has peaks of 7.1 at 5.9 eV, 8.2 at 8.6 eV and 7.3 at 9.4 eV.", "Sunlight (AM1.5G) offers 2.2 mA/cm² above the band gap of 2.94 eV, of which a film 500 nm thick on a mirror, with no reflection at its front, absorbs 1.0 by direct transitions. With only the radiative loss of a perfect absorber with that gap, a film's efficiency would be 2.3%. That is as uncertain as the absorption near the edge.", "The shift exceeds the gap that it corrects, so the strength of the absorption near the edge is uncertain. Where that absorption is strong, the index is uncertain too, even at long wavelengths. In a magnet one shift for all transitions is crude, and those within an ion's own shell, which colour many such crystals, are missing. r²SCAN+rVV10 misplaces the f levels of Ce, so the transitions from or to them are unreliable.", "The remaining notes are on the crystal's structure and ground state.", "The magnetic order is undecided, since the lowest states are too close to rank with confidence.", "Beside the open 4f shell of trivalent Ce, the gap in r²SCAN+rVV10 usually opens at the 4f levels, and one of this size was typically a third of HSE06's in our tests."]}, "run_times": {"this_property": ["HSE06 single point with band energies (4 atoms, 64 k-points, bands at 5 k-points, spin-polarised): 67 s on 16 vCPUs (AMD EPYC).", "r²SCAN+rVV10 single point with independent-particle optics, 2 runs (4 atoms, 392 k-points, spin-polarised): 27 s (1 k-point for the optics, 20 empty bands) and 1.9 min (35 empty bands, k·p interpolation between the k-points) on 4 vCPUs (AMD EPYC).", "Together these used 27 vCPU-minutes."]}}